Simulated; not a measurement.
{"formula": "CuAlO2", "space_group": "P6_3/mmc", "property": "point defect", "of": {"defect": "Sm on Cu's site"}, "method": {"name": "r²SCAN supercell at one k-point, searched from several starting structures in PBEsol, corrected for its size, and set against HSE06's band edges, with the 4f electrons of Sm held in the core, as many as Sm³⁺ has", "program": "VASP 6.6.1, with our DFT code for the band edges and the permittivity, and pydefect 0.10.1 for the correction", "known_error": "This sort of defect wasn't checked systematically, but donors' levels deeper than 0.1 eV were 0.4 eV from measured ones on average, and anion vacancies' 0.6 eV; any level at which the 4f shell of Sm gains or loses an electron is missing, and so is any charge that needs one; formation energies were 0.5 eV off for Schottky and Frenkel pairs, nearly all in halides, and a like calculation of neutral oxygen vacancies was 0.8 eV off."}, "notes": ["Charges from +2 to −2 were calculated, in a supercell of 96 atoms whose images lie 9.9 Å apart. There, at one mean-value k-point, away from Γ, VASP relaxed 15 defect structures with PBEsol, and then, with r²SCAN, the best at each charge that the defect held. A relaxation stops, often at its first step in the second functional, once it is predicted to gain under 4 meV more in the first or 8 meV in the second, and that gain is counted. One that runs out of steps may have up to 50 meV left. The size correction (after Kumagai and Oba) uses a static permittivity of 6.7 to 10.2 by axis.", "The 4f electrons of Sm are held in the core, so any band edge, level or trapping that they would bring is left out.", "The remaining notes are on the crystal's structure and ground state.", "r²SCAN puts Cu's and Ag's filled d levels too high, so such a compound's gap is typically 0.8 to 1.5 eV too narrow, and can close."], "caution": "Some of these results are doubtful; see the notes after them.", "structure": {"cell": {"a": 2.845, "c": 11.295}, "sites": [["Cu", "2c", "1/3", "2/3", 0.25], ["Al", "2a", 0, 0, 0], ["O", "4f", "1/3", "2/3", 0.0853]], "relaxed_in": "r²SCAN", "starting_structure": "a measured one from the Crystallography Open Database"}, "values": {"host_band_gap_eV": 3.49, "stable_charges": [2, 1, 0], "transition_levels": [{"charges": "+2/+1", "above_valence_band_eV": 2.33, "below_conduction_band_eV": 1.16}, {"charges": "+1/0", "above_valence_band_eV": 3.25, "below_conduction_band_eV": 0.24, "kind": "probably a shallow donor"}], "formation_energy_with_fermi_level_at_valence_band_top_eV": {"+2": 2.27, "+1": 4.61, "0": 7.86}, "formation_energy_with_fermi_level_in_mid_gap_eV": 5.77, "growth_for_these_energies": {"favours_the_defect": "most", "chemical_potentials_from_elements_at_0_K_eV": {"Sm": -7.15, "Cu": 0.0}, "in_equilibrium_with": ["elemental Cu", "solid Al₂O₃ from the Materials Project", "solid SmAlO₃ from the Materials Project"]}, "unpaired_electrons_outside_4f_shells": {"+2": 0, "+1": 1, "0": 2}, "capture_of_a_carrier": {"charge_before": 1, "captures": "hole", "zero_phonon_line_eV": 2.33, "relaxation_energy_eV": 0.38, "mean_phonon_energy_meV": 82, "huang_rhys_factor": 4.6, "classical_barrier_to_nonradiative_capture_eV": 2.51, "emission_peak_if_radiative_eV": 1.95, "emission_width_at_300_K_eV": 0.43}}, "ground_state": {"method": "r²SCAN", "program": "our DFT code", "energy_above_hull_meV_per_atom": 0, "magnetic_order": "none"}, "notes_on_the_results": {"notes": ["Aligned by the mean electrostatic potential, HSE06's valence-band top lies 0.86 eV below r²SCAN's, and its conduction-band bottom 0.35 eV above r²SCAN's, whose gap is 2.28 eV with the supercell's settings. Unless it is said below, a deep level stays put while those edges move, so its depth changes by that edge's shift.", "At a charge of 0 the electron has a wide orbital made of the band's own states, so that electron's energy is counted from the conduction-band bottom, and moves with it from r²SCAN to HSE06.", "At a charge of +2, it has 4 O at 2.19 to 2.65 Å and 2 Cu at 2.64 Å, where Cu had 2 O at 1.86 Å and 1 Cu at 2.84 Å, and lies 1.1 Å off the site. At a charge of +1, with one unpaired electron, it has 4 O at 2.20 to 2.69 Å and 2 Cu at 2.63 Å, where Cu had 2 O at 1.86 Å, and lies 1.1 Å off the site. At a charge of 0, with two unpaired electrons and 55% of the atoms' spin on one Sm and three Cu, it has 4 O at 2.23 to 2.70 Å and 2 Cu at 2.60 Å, where Cu had 2 O at 1.86 Å, and lies 1.1 Å off the site.", "At a charge of +1 the defect can capture a hole from the valence-band top, which frees 2.33 eV. The atoms then move, by 1.4 amu^½ Å in mass-weighted distance, and give 0.38 eV to phonons, so the emission peaks at 1.95 eV. Of that relaxation, 0.17 eV is the correction for the cell's size, mostly for the ions' polarisation beyond it. The motion and its forces are only those within the cell. By the forces that set off that motion, the phonons' mean energy is 82 meV, and so the Huang–Rhys factor is 4.6. That makes the band 0.41 eV wide at half its height in the cold, and 0.43 eV at 300 K. The two states' parabolas cross 2.5 eV up, which is the classical barrier to capture without light. Any error in HSE06's gap passes into these energies. Stiff modes rule the phonons' mean energy, so the Huang–Rhys factor is a lower bound. This isn't the light of a transition within Sm's own d or f shells, which wasn't calculated. In our tests in GaN, this method's emission peaks were 0.15 to 0.9 eV too low.", "These numbers aren't settled, and are only for information. With the Fermi level at the valence-band top, the formation energy came out at 11.48 eV at a charge of −1 and 15.87 eV at −2.", "O₂ is taken as no richer than at 1000 K and 1 bar, and all else is at 0 K. The supercell's shape and volume were held, and the strain around this Sm reaches its images, so the formation energies may be too high or too low.", "The level (+1/0) is probably shallow, since nearly all of its depth is the correction for the cell's size. Each charge's spin was chosen at a k-point that splits degenerate levels, and in PBEsol unless another came close there, so a higher one may be the true one. Only the nearest neighbours are listed, so longer bonds may be left out. HSE06 often makes so wide a gap too narrow, by a few tenths of an eV or, in the widest, by over 2 eV, so levels may lie further from one edge or both than is given, and one just inside the true gap may be missed. The edges' error also passes into the formation energies of charged states, and of those with a shallow or localised carrier."]}, "run_times": {"this_property": ["Our DFT code, r²SCAN single point (8 atoms, 128 k-points): 3 s on 4 vCPUs (AMD EPYC 9R45).", "Our DFT code, HSE06 single point with band energies (8 atoms, 128 k-points, bands at 4 k-points): 19 s on 16 vCPUs (Intel Xeon).", "Our DFT code, r²SCAN single point with band energies (8 atoms, 300 k-points, bands at 4 k-points): 5 s on 4 vCPUs (Intel Xeon 6975P-C).", "Our DFT code, r²SCAN DFPT Γ-point phonons, permittivity and Born charges with their ground state (8 atoms, 300 k-points, further k-points of its own for the field's response): 28 s on 4 vCPUs (AMD EPYC 9R45).", "pydefect, finite-size charge corrections, 18 runs: 2 to 4 s each on 4 vCPUs (AMD EPYC), summing to 47 s.", "Its runs, timed or not, include those on the perfect crystal, and any on an element, but not those behind its hull of competing phases."]}}